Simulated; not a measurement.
{"formula": "Sr2CaWO6", "space_group": "P2_1/c", "property": "point defect", "of": {"defect": "F on O's site", "site": ["O", "4e", 0.2691, 0.7325, 0.4524]}, "method": {"name": "r²SCAN supercell at one k-point, searched from several starting structures in PBEsol, relaxed in VASP, given its energies by single points in our DFT code, corrected for its size, and set against HSE06's band edges", "program": "VASP 6.6.1 for the supercells' structures, with our DFT code for their energies, our DFT code for the band edges and the permittivity, and pydefect 0.10.1 for the correction", "known_error": "Twenty donors' levels were 0.15 eV from measured ones on average, but the seven deeper than 0.1 eV were 0.4 off and the worst 1.4; formation energies were 0.5 eV off for Schottky and Frenkel pairs, nearly all in halides, and a like calculation of neutral oxygen vacancies was 0.8 eV off. All those tests but the oxygen vacancies' had VASP's energies for the supercells, and not our DFT code's. The cells weren't relaxed again in our DFT code, which would usually change the energies only slightly. A capture's relaxation and emission peak are more sensitive to that."}, "notes": ["Charges from +1 to −1 were calculated, in a supercell of 80 atoms whose images lie 11.5 Å apart. There, at one mean-value k-point, away from Γ, VASP relaxed twelve defect structures with PBEsol, and then, with r²SCAN, the best at each charge that the defect held. A relaxation stops, often at its first step in the second functional, once it is predicted to gain under 4 meV more in the first or 8 meV in the second, and that gain is counted. One that runs out of steps may have up to 50 meV left. The size correction (after Kumagai and Oba) uses a static permittivity of 19 to 21 by axis. Of three sites it is on the one that is lowest at a charge of +1, by 0.01 and 0.08 eV in PBEsol. Its other charges were started only there, and on another site its levels may differ.", "Only the nearest neighbours are listed, so longer bonds may be left out. In such a compound of W, HSE06's gap may be too wide as well as too narrow, and the levels' depths err with it. The edges' error also passes into the formation energies of charged states, and of those with a shallow or localised carrier.", "The remaining notes are on the crystal's structure and ground state.", "In a wide-gap oxide of Ti, V, Nb, Ta, Mo or W, the gap in r²SCAN is typically 0 to 15% below the measured edge of absorption, by our tests."], "caution": "Some of these results are doubtful; see the notes after them.", "values": {"host_band_gap_eV": 4.63, "stable_charges": [1, 0], "further_charges_may_be_stable": true, "transition_levels": [{"charges": "+1/0", "above_valence_band_eV": 3.77, "below_conduction_band_eV": 0.86, "kind": "electron localised at the defect"}], "formation_energy_with_fermi_level_at_valence_band_top_eV": {"+1": -3.07, "0": 0.7}, "formation_energy_with_fermi_level_in_mid_gap_eV": -0.75, "growth_for_these_energies": {"favours_the_defect": "most", "chemical_potentials_from_elements_at_0_K_eV": {"F": -4.84, "O": -3.58}, "in_equilibrium_with": ["elemental W", "solid CaF₂ from the Materials Project", "solid SrF₂ from the Materials Project"]}, "unpaired_electrons": {"+1": 0, "0": 1}, "capture_of_a_carrier": {"charge_before": 0, "captures": "hole", "zero_phonon_line_eV": 3.77, "relaxation_energy_eV": 1.1, "mean_phonon_energy_meV": 78, "huang_rhys_factor": 14.1, "classical_barrier_to_nonradiative_capture_eV": 1.61, "emission_peak_if_radiative_eV": 2.66, "emission_width_at_300_K_eV": 0.72}}, "structure": {"cell": {"a": 5.759, "b": 5.876, "c": 10.026, "beta": 125.22}, "sites": [["Sr", "4e", 0.2391, 0.0426, 0.7485], ["Ca", "2a", 0, 0, 0], ["W", "2d", 0.5, 0, 0.5], ["O", "4e", 0.1918, 0.1874, 0.4602], ["O", "4e", 0.2691, 0.7325, 0.4524], ["O", "4e", 0.3557, 0.0271, 0.2733]], "relaxed_in": "r²SCAN", "starting_structure": "a measured one from the Crystallography Open Database"}, "ground_state": {"method": "r²SCAN", "program": "our DFT code", "energy_above_hull_meV_per_atom": 0, "magnetic_order": "none"}, "notes_on_the_results": {"notes": ["Aligned by the mean electrostatic potential, HSE06's valence-band top lies 0.75 eV below r²SCAN's, and its conduction-band bottom 0.39 eV above r²SCAN's, whose gap is 3.49 eV with the supercell's settings. These values leave out spin–orbit coupling, which narrows the ground state's gap by 0.04 eV. Unless it is said below, a deep level stays put while those edges move, so its depth changes by that edge's shift.", "The formation energies and levels are from single points in our DFT code with r²SCAN, at the same k-point, on the structures that VASP relaxed: the perfect cell's and the defect's at a charge of +1, and also as the trapped electron distorts it. The elements' energies are our DFT code's too, as the chemical potentials are. The structures, the spins, the orbitals that decide which states count and the relaxation that follows a capture are VASP's. So are r²SCAN's own gap and band edges above, and the energy by which the perfect crystal traps a carrier, which therefore compares only roughly with the energies here.", "At the level (+1/0) the electron is localised on a single W (one with 1 F and 5 O neighbours). Its energy is taken from the orbital that it fills, in the distorted cell with that orbital empty, since r²SCAN would spread it out, and moves with the conduction-band bottom from r²SCAN to HSE06. It isn't known whether the defect can turn negative, since no starting structure put a second electron into the first one's distortion.", "At a charge of +1, it has 1 W at 2.24 Å, 1 Ca at 2.30 Å, 3 Sr at 2.52 to 2.98 Å and 3 O at 2.73 Å, where O had 1 W at 1.93 Å, 1 Ca at 2.31 Å, 3 Sr at 2.53 to 2.91 Å and 3 O at 2.72 Å. At a charge of 0 the defect has the localised electron. 72% of its orbital is on one W, with 23% in all on three O nearby. The W's 5 bonds to O, of 1.81 to 1.90 Å, lengthen by between 0.01 and 0.09 Å, and its bond to F, of 2.24 Å, shortens by 0.02 Å.", "At a charge of 0 the defect can capture a hole from the valence-band top, which frees 3.77 eV. The atoms then move, by 2.7 amu^½ Å in mass-weighted distance, and give 1.10 eV to phonons, so the emission peaks at 2.66 eV. Of that relaxation, 0.36 eV is the correction for the cell's size, mostly for the ions' polarisation beyond it. The motion and its forces are only those within the cell. By the forces that set off that motion, the phonons' mean energy is 78 meV, and so the Huang–Rhys factor is 14. That makes the band 0.69 eV wide at half its height in the cold, and 0.72 eV at 300 K. The two states' parabolas cross 1.6 eV up, which is the classical barrier to capture without light. Any error in HSE06's gap passes into these energies. Stiff modes rule the phonons' mean energy, so the Huang–Rhys factor is a lower bound. The hole is taken from its band's edge, though by this method it first traps itself in this crystal, by 0.88 eV, which would lower the zero-phonon line by as much. In our tests in GaN, this method's emission peaks were 0.15 to 0.9 eV too low.", "At a charge of −1 the extra electrons spread widely from each of the search's usual starting structures that settled in PBEsol, whose conduction band lies too low. So four distorted starting structures were relaxed again at a k-point where that band lies 0.12 eV higher. None gave a settled structure with those electrons localised in the gap. A DX centre isn't ruled out.", "By this method an electron also traps itself in the perfect crystal, by 0.39 eV, so no more than the rest of its depth binds it to the defect.", "F₂ and O₂ are taken as no richer than at 1000 K and 1 bar, and all else is at 0 K. With the Fermi level less than 3.07 eV above the valence-band top its energy is below zero, so it would form until it had pushed the Fermi level back. The supercell's shape and volume were held, and the strain around this F reaches its images, so the formation energies may be too high or too low."]}, "run_times": {"this_property": ["Our DFT code, r²SCAN single point, 4 runs: from 10 s (20 atoms, 36 k-points) to 46 s (80 atoms, 1 k-point, charged cell) on 4 vCPUs (Intel Xeon), summing to 2.2 min.", "Our DFT code, HSE06 single point with band energies (20 atoms, 24 k-points, bands at 5 k-points): 2.0 min on 16 vCPUs (AMD EPYC).", "Our DFT code, r²SCAN single point with band energies (20 atoms, 64 k-points, bands at 4 k-points): 17 s on 4 vCPUs (AMD EPYC).", "Our DFT code, r²SCAN DFPT Γ-point phonons, permittivity and Born charges with their ground state (20 atoms, 36 k-points, further k-points of its own for the field's response): 57 s on 16 vCPUs (AMD EPYC).", "pydefect, finite-size charge corrections, 15 runs: 2 to 4 s each on 4 vCPUs (AMD EPYC), summing to 41 s.", "Our DFT code, r²SCAN single point with band energies (20 atoms, 64 k-points, bands at 14 k-points): 13 s on 4 vCPUs (AMD EPYC).", "Its runs, timed or not, include those on the perfect crystal, and any on an element, but not those behind its hull of competing phases."]}}